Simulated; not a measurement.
{"formula": "Sr2RhP", "space_group": "R3m", "property": "optical response and colour of a metal", "method": {"name": "r²SCAN+rVV10", "program": "dft", "known_error": "In our tests on 21 metals, its reflectance near 633 nm missed the measured one by 4 percentage points in the median, but by 19 to 28 in copper, TiN and AuAl₂, and in an earlier test by 38 in VN."}, "notes": ["The spectrum is that of independent particles, without local fields or spin–orbit coupling. The free electrons' damping isn't calculated, but taken as 0.1 eV. The transitions between bands are smeared by 0.1 eV, and their lifetimes, which would smooth peaks and dips, are left out.", "A reflectance is a flat surface's at normal incidence, and the colour is that of its mirror reflection in daylight. They and ε are means over polarisations. The film is free-standing and has that mean ε, and the sunlight is AM1.5G. The sphere is far smaller than the wavelength, and a value for a range is a mean over photon energy. The dip is the lowest clear local minimum from 390 to 750 nm, and its place is only rough.", "Local fields would change ε most for light polarised perpendicular to its layers.", "The lowest plasmon is taken as the first energy at which ε₁ rises through zero with an ε₂ under 2, or under 5 if that zero is sharp. The strongest peak of energy loss can lie far higher. Over 8 eV ε₁ often grazes zero, so the plasmon can be many eV wide, and another zero could have counted. Its energy hasn't been tested against measurement."], "values": {"unscreened_plasma_energy_of_free_electrons_eV": 3.56, "least_unscreened_plasma_energy_over_polarisations_eV": 0.55, "polarisation_of_plasmon_and_onset": "across c", "lowest_plasmon_eV": 11.37, "interband_onset_eV": null, "reflectance_percent": {"450 nm": 42, "550 nm": 43, "633 nm": 54, "650 nm": 58}, "permittivity_at_633_nm": {"ε1": -1.2, "ε2": 5.2}, "dip_in_reflectance": {"wavelength_nm": 580, "reflectance_percent": 40}, "interband_ε2": {"0.5 eV": 60, "0.75 eV": 22, "1 eV": 20, "1.25 eV": 12, "1.5 eV": 7.1, "2 eV": 5.0, "3 eV": 5.0, "5 eV": 3.7}, "plasmonic_quality_−ε1/ε2_at_633_nm": 0.24, "colour_CIELAB": {"L*": 72, "a*": 2, "b*": 2, "C*": 2}, "sunlight_absorbed_by_an_opaque_piece_percent": 46, "daylight_through_a_10_nm_film_percent": 53, "width_of_hyperbolic_range_eV": 0.74, "absorption_of_a_small_sphere_in_water_um2_per_um3": {"400 to 700 nm": 41, "700 to 1350 nm": 6.0}, "mean_interband_ε2_from_800_to_2500_nm": 20}, "structure": {"cell": {"a": 4.15, "c": 24.259}, "sites": [["Sr", "3a", 0, 0, 0], ["Sr", "3a", 0, 0, 0.1658], ["Rh", "3a", 0, 0, 0.4161], ["P", "3a", 0, 0, 0.7498]], "relaxed_in": "r²SCAN+rVV10", "starting_structure": "a calculated one from the Alexandria database"}, "ground_state": {"method": "r²SCAN+rVV10", "program": "dft", "energy_above_hull_meV_per_atom": 72, "magnetic_order": "none"}, "notes_on_the_results": {"notes": ["The free electrons' plasma energy is 3.56 eV (4.3 across c and 0.6 along c). The plasmon is given for light polarised across c, where the crystal conducts best. That polarisation's ε₁ first rises through zero at 3.41 eV, but with an ε₂ of 2.5 that is too damped to count as a plasmon. With such a loss a zero counts only if its width is under a fifth of its energy, and this one's width is 1.04 eV. The lowest zero that is sharp, or has little loss, is the plasmon at 11.37 eV.", "Up to 8 eV, the mean ε₂ of the transitions between bands has local peaks of 62 at 0.5 eV, 8.8 at 2.4 eV, 3.9 at 5.1 eV and 3.7 at 6.1 eV. For light polarised across c, the ε₂ of the transitions between bands is already over 1 at 0.3 eV, the lowest energy that is looked at, so no onset is given. A clear window, in which it stays under 1 just above the plasmon, is looked for only where the plasmon lies under 5 eV.", "At 633 nm, by axis, ε is −5.0 + 3.6i across c and 6.2 + 8.6i along c. Depending on the polarisation, it reflects 65% across c and 33% along c, a contrast of 32 points.", "Between 0.5 and 5 eV, a small sphere of it in water absorbs with its most prominent peak at 2.72 eV, where its cross-section for each volume is 59 μm² per μm³ and ε is −2.3 + 3.5i for the polarisation that absorbs most. The sphere's plasmon needs ε₁ near −3.5 and a small ε₂.", "From 1.04 eV to 1.78 eV the crystal is hyperbolic: ε₁ is negative for one polarisation and positive for another, and in both larger in size than ε₂. The loss matters least at 1.57 eV, where ε is −13 + 7.2i across c and 9.9 + 5.4i along c. Its lower end is set by the negative ε₁, and just beyond it ε is −25 + 26i across c. Its upper end is set by the positive ε₁, and just beyond it ε is 9.3 + 9.3i along c."]}, "run_times": {"this_property": ["r²SCAN+rVV10 single point with independent-particle optics (4 atoms, 578 k-points, 289-point k-mesh for the optics, 71 bands, k·p interpolation between the k-points): 44 s on 4 vCPUs (AMD EPYC)."]}}